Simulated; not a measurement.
{"formula": "Ge(SeO3)2", "space_group": "Pa-3", "property": "point defect", "of": {"defect": "Sb on Ge's site"}, "method": {"name": "HSE06 supercell at one k-point, with the atoms held where r²SCAN left them after a search in PBEsol, and corrected for its size", "program": "VASP 6.6.1, with our DFT code for the band gap and the permittivities, and pydefect 0.10.1 for the correction"}, "notes": ["Charges from +1 to −1 were calculated, in a supercell of 72 atoms whose images lie 11.0 Å apart. There, at one mean-value k-point, away from Γ, VASP relaxed eight defect structures with PBEsol, and then, with r²SCAN, the best at each charge that the defect held. A relaxation stops, often at its first step in the second functional, once it is predicted to gain under 4 meV more in the first or 8 meV in the second, and that gain is counted. One that runs out of steps may have up to 50 meV left. The size correction (after Kumagai and Oba) uses a static permittivity of 7.7.", "Only the nearest neighbours are listed, so longer bonds may be left out.", "The remaining notes are on the crystal's structure and ground state.", "The gap in r²SCAN is typically 20 to 30% too narrow, by our tests."], "caution": "Some of these results are doubtful; see the notes after them.", "values": {"host_band_gap_eV": 5.09, "stable_charges": [1, -1], "further_charges_may_be_stable": true, "transition_levels": [{"charges": "+1/-1", "above_valence_band_eV": 4.13, "below_conduction_band_eV": 0.96}]}, "structure": {"cell": {"a": 7.799}, "sites": [["Ge", "4a", 0, 0, 0], ["Se", "8c", 0.3297, 0.3297, 0.3297], ["O", "24d", 0.0279, 0.7384, 0.4699]], "relaxed_in": "r²SCAN", "starting_structure": "a calculated one from the Materials Project"}, "ground_state": {"method": "r²SCAN", "program": "our DFT code", "energy_above_hull_meV_per_atom": 5, "magnetic_order": "none"}, "notes_on_the_results": {"notes": ["VASP then ran HSE06 on three of the defect's structures and on the perfect cell, with the atoms held. Those are the states that were stable in r²SCAN or might become so, and the hybrid hasn't tested any other charge. The valence-band top is the perfect cell's highest level, moved by r²SCAN's step from its k-point to the true top, and the gap of 5.1 eV is HSE06's by our DFT code.", "As the Fermi level rises through the gap, the defect's charge goes from +1 to −1. (+1/−1) lies 4.13 eV above the valence-band top and 0.96 eV below the conduction-band bottom. It takes more than one electron at once, but there the charge 0 lies 0.10 eV higher, so near that a negative U isn't shown.", "Counting from the valence-band top, the study from r²SCAN's energies, in the same gap, has (+1/−1) at 4.10 eV.", "At a charge of +1, it has 6 O at 1.97 Å, where Ge had 6 O at 1.89 Å. At a charge of −1, it has 6 O at 2.19 Å, where Ge had 6 O at 1.89 Å.", "HSE06 often makes so wide a gap too narrow, by a few tenths of an eV or, in the widest, by over 2 eV, so levels may lie further from one edge or both than is given, and one just inside the true gap may be missed.", "The remaining notes are on the crystal's structure and ground state.", "The crystal lies 5 meV per atom above another structure of this formula, one from the Materials Project in space group P2_1/c."], "on_the_method": {"known_error": "Twenty donors' levels were 0.13 eV from measured ones on average, but the eight deeper than 0.1 eV were 0.3 off and the worst 1.2."}}, "run_times": {"this_property": ["Our DFT code, r²SCAN single point (36 atoms, 3×3×3 k-mesh): 11 s on 4 vCPUs (AMD EPYC).", "Our DFT code, HSE06 single point with band energies (36 atoms, 3×3×3 k-mesh, bands at 1 k-point): 56 s on 16 vCPUs (AMD EPYC).", "Our DFT code, r²SCAN single point with band energies (36 atoms, 54 k-points, bands at 4 k-points): 21 s on 4 vCPUs (AMD EPYC).", "Our DFT code, r²SCAN DFPT Γ-point phonons, permittivity and Born charges with their ground state (36 atoms, 3×3×3 k-mesh, further k-points of its own for the field's response): 76 s on 16 vCPUs (AMD EPYC).", "pydefect, finite-size charge corrections, 9 runs: 2 to 3 s each on 4 vCPUs (AMD EPYC), summing to 21 s.", "Its runs, timed or not, include those on the perfect crystal, and the semilocal search for the defect's structures."]}}